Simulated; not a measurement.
{"formula": "C9H24Ga2N2", "space_group": "P2/c", "property": "refractive index and optical absorption", "method": {"name": "r²SCAN+rVV10 by independent particles, moved to HSE06's gap, without excitons, local fields, phonons or spin–orbit coupling", "program": "dft", "known_error": "In our tests on three crystals of molecules or rare-gas atoms the refractive index was 6 to 9% too high, partly because their relaxed cells are denser than the measured ones."}, "notes": ["The onsets rest on HSE06's gap, which is too narrow in such crystals, and leave out excitons, which lower a real edge and so take back much of that error, or reverse it. In our two tests, that gap lay 0.3 and 0.4 eV above the measured edge of absorption.", "The remaining notes are on the crystal's structure and ground state.", "In a crystal of molecules, the gap in r²SCAN+rVV10 was typically 35 to 45% narrower than by G₀W₀ in our tests."], "structure": {"cell": {"a": 7.586, "b": 7.204, "c": 12.528, "beta": 114.56}, "sites": [["N", "4g", 0.1711, 0.1941, 0.2909], ["H", "4g", -0.0057, 0.0154, 0.6773], ["H", "4g", 0.1639, 0.3291, 0.8151], ["H", "4g", 0.1655, 0.2819, 0.6205], ["H", "4g", 0.1797, 0.0796, 0.5454], ["H", "4g", 0.1972, 0.2907, 0.9616], ["H", "4g", 0.2249, 0.2154, 0.1397], ["H", "4g", 0.2685, 0.4211, 0.2236], ["H", "4g", 0.3815, 0.3984, 0.9327], ["H", "4g", 0.3454, 0.003, 0.4188], ["H", "4g", 0.3795, 0.2338, 0.6027], ["H", "4g", 0.3655, -0.01, 0.2824], ["H", "4g", 0.4728, 0.1786, 0.3798], ["Ga", "4g", 0.1125, 0.3669, 0.4096], ["C", "2e", 0, 0.0728, 0.25], ["C", "4g", 0.1687, 0.3046, 0.1895], ["C", "4g", 0.2245, 0.3883, 0.9034], ["C", "4g", 0.2214, 0.2262, 0.5594], ["C", "4g", 0.3494, 0.0842, 0.3465]], "relaxed_in": "r²SCAN+rVV10", "starting_structure": "a measured one from the Crystallography Open Database"}, "values": {"refractive_index_at_long_wavelengths": 1.63, "electronic_permittivity": 2.67, "refractive_index_at_589_nm": 1.65, "refractive_index_at_589_nm_by_polarisation": {"at 5° from a": 1.64, "nearly perpendicular to the ab plane": 1.66, "along b": 1.66}, "birefringence_at_long_wavelengths": 0.019, "birefringence_at_589_nm": 0.022, "abbe_number": 51, "onset_of_direct_absorption_at_1_per_μm_eV": 6.18, "onset_above_band_gap_eV": 0.06, "onset_of_direct_absorption_at_10_per_μm_eV": 6.84, "direct_absorption_at_589_nm_per_μm": 0, "efficiency_of_an_ideal_solar_cell_0.5_μm_thick_by_direct_absorption_percent": 0.0}, "ground_state": {"method": "r²SCAN+rVV10", "program": "dft", "energy_above_hull_meV_per_atom": 160, "magnetic_order": "none"}, "notes_on_the_results": {"notes": ["Every transition is moved up by 0.96 eV, which makes the least direct gap 6.17 eV, as in HSE06. The band gap in HSE06 is 6.12 eV, and without phonons nothing is absorbed between the two.", "The transition across r²SCAN+rVV10's least direct gap, at Γ, is allowed: its Kane energy 2|p|²/m is 2.10 eV, as a mean over polarisations. That is summed over the 3 transitions within about 0.03 eV of the lowest.", "Some polarisation reaches 1 per μm at 6.17 eV, and at 6.44 eV all of them do, a spread of 0.27 eV. The first polarisation lies along b and the last along a, 90° apart.", "Up to 13 eV, the mean ε₂, smoothed by 0.1 eV, has a peak of 3.7 at 10.7 eV.", "The remaining notes are on the crystal's structure and ground state.", "Its volume ends 7% smaller than in the measured structure from which it began. The calculation leaves out thermal and zero-point expansion."]}, "run_times": {"this_property": ["HSE06 single point with band energies (74 atoms, 12 k-points, bands at 7 k-points): 25 s on 16 vCPUs (AMD EPYC).", "r²SCAN+rVV10 single point with independent-particle optics (74 atoms, 24 k-points, 258 bands, k·p interpolation between the k-points): 25 s on 16 vCPUs (AMD EPYC).", "r²SCAN+rVV10 single point with independent-particle optics (74 atoms, 24 k-points, 1 k-point for the optics, 113 empty bands): 20 s on 16 vCPUs (AMD EPYC).", "Together these used 19 vCPU-minutes."]}}